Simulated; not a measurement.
{"fragment": "HCO", "formula": "CHO", "covered_by": "C2H5*, 8 in the cell, or 5.9 a nm²", "face": "Ru(10-15)", "about": "Part of a network of reactions for the thermal atomic layer deposition of Ru on itself. The slab was cut from the crystal at rev-vdW-DF2's lattice (a = 2.711, c = 4.276 Å), and is 7.2 Å thick, with its lowest 50% of atoms held. It has narrow (0001) terraces, between steps of both close-packed sorts. In rev-vdW-DF2's tests of this slab with Cl, CO and an adatom, a finer k-mesh than the energies' moved an energy of adsorption by up to 0.01 eV (0.6%), a wider cell (where the site was the same) by 0.01 eV (0.6%), and more held layers by 0.13 eV (7.0%), where the percentages are of those energies' mean size.", "method": "Plane-wave PAW DFT in our DFT code. rev-vdW-DF2 made the structures and vibrations, from starts that learned potentials proposed, and r²SCAN+rVV10, optB88-vdW and RPBE are single points on those structures. optB88-vdW is close kin to rev-vdW-DF2, so their agreement shows little. RPBE has no dispersion, so it binds large fragments too weakly, to the slab and to each other. A star marks what is adsorbed. Energies are electronic, with no zero-point energy unless they say so. PET-MAD ran with D3 dispersion. The slab is Ru80, with its lowest 40 atoms held, in a cell of 1.35 nm² by 25 Å, with a dipole correction. Its k-mesh is 2×2 shifted for structures and 3×3 for energies, which are extrapolated from a Gaussian smearing of 0.2 eV. Each energy had a search for lower electronic states. rev-vdW-DF2's also tested for a magnet, and the other methods have spin only where it found one. In a bond or a structure the slab's atoms are marked (s) and the layer's (l), and z is from the slab's highest atom under the layer alone. Atoms count as bonded within 1.22 times the sum of their covalent radii plus 0.1 Å, and hollows of different stacking aren't told apart. Wavenumbers are with the slab held still, so by the reduced mass the stretch of a bond to one of its atoms is too low, by up to about half where that atom is much the lighter. The layer is held still too, so the stretch of a heavy atom's bond to one of its light atoms can be several times too low. The layer's copies are spectators, and whatever the equation names is added to them. Every structure has that same count, which stay whole on the slab but are arranged anew, and its energy is taken against the layer alone, as its own search arranged it, which needn't be the lowest way. What is added can squeeze the spectators into the rest of a small cell, which can cost more than on a wide face at this coverage. Only a metal atom that is added, bare or in a complex, may bond to spectators, and not if one of its ligands is their like. Any other bond to one counts as another species, and so as another step. Whether such a layer would form, or last at a process's temperature, isn't tested here.", "the_layer_alone_in_rev-vdW-DF2": {"copies_by_their_bonds": {"C to 2 Ru; H to 1 Ru": 3, "C to 1 Ru": 2, "C to 3 Ru; H to 1 Ru (×2)": 1, "C to 2 Ru": 1, "C to 3 Ru": 1}}, "known_errors": ["Against 9 binding energies of H, O and small molecules on Ru, Rh and Ir, derived from measurements, the mean absolute error was 0.33 eV (29% of the mean size) in rev-vdW-DF2, 0.49 (43%) in r²SCAN+rVV10, 0.33 (29%) in optB88-vdW and 0.29 (25%) in RPBE. In rev-vdW-DF2, all of them were too strong. RPBE's error is mostly that of NH₃ and two alkanes, which it binds too weakly or not at all. In rev-vdW-DF2, 7 differences between them of over 0.2 eV (0.61 on average) were 25% off, and 100% had the right sign. So rev-vdW-DF2 missed our pass mark (0.2 eV and 25%, with differences under 50% off and 85% right in sign). Trends between faces are barely tested. No measured case had a halogen, a precursor or a large ligand, or was on Mo or a compound.", "That check is of clean faces. Among spectators only two values were checked, water's binding among O on Ru and CO's barrier to burning among O on Rh (with 0.44 of a layer, against the measured 0.5), and the mean absolute error was 0.18 eV (20% of the mean size) in rev-vdW-DF2, 0.33 (37%) in r²SCAN+rVV10, 0.18 (21%) in optB88-vdW and 0.27 (30%) in RPBE. These are too few for a pass.", "A lower arrangement may exist. A fragment that is no step's reactant has seldom had such a start.", "Of 161 random states and tops on covered faces, a search twice as long from another seed found one lower by over 0.1 eV for 29 (18%), by 1.12 eV at most, and only a higher one for 25. It found one for 1 of the 2 that had none.", "In 14 random cases with no spin in the narrower cells, VASP's r²SCAN+rVV10 gave the saddles' heights over their two ends within 0.008 eV of this program's on average (1.0% of their mean size), and 0.04 eV at worst."], "search": "The learned potential PET-MAD relaxed 64 starts, and then 32 changes to the lowest. Some were set aside, as it broke up (6 starts); a spectator broke up (5 starts). Another learned potential relaxed the lowest again. DFT relaxed 5 of the proposed structures.", "reaction": "CH4(g) + H2O(g) → HCO* + 2.5 H2(g)", "its_energy_eV": {"covered": {"rev-vdW-DF2": 1.18, "r²SCAN+rVV10": 1.23, "optB88-vdW": 1.14, "RPBE": 2.35, "range": "1.21 eV, 82% of their mean size (0.09 eV without RPBE)", "signs": "agree"}, "clean": {"rev-vdW-DF2": 0.64, "r²SCAN+rVV10": 0.65, "optB88-vdW": 0.71, "RPBE": 1.53}}, "rise_from_the_clean_face_eV": {"rev-vdW-DF2": 0.54, "r²SCAN+rVV10": 0.58, "optB88-vdW": 0.43, "RPBE": 0.83, "range": "0.40 eV, 67% of their mean size (0.15 eV without RPBE)", "signs": "agree"}, "in_rev-vdW-DF2": {"bonded": "C to 3 Ru; H to 1 Ru; O to 2 Ru", "bonded_on_the_clean_face": "C to 3 Ru; H to 1 Ru; O to 2 Ru", "bonds_to_the_slab_Å": {"C1–Ru(s)": [2.06, 2.08, 2.27], "H2–Ru(s)": [1.86], "O3–Ru(s)": [2.19, 2.2]}, "own_bonds_Å": {"C1–H2": 1.21, "C1–O3": 1.36}, "bader_charge_e": -0.82, "bader_charges_e": {"C1": 0.2, "H2": -0.02, "O3": -1.0}, "work_function_eV": {"the_layer_alone": 3.86, "with_it": 3.97}, "wavenumbers_cm-1": "258 267 369 403 512 598 1003 1417 1929", "to_the_nearest_spectators_Å": ["H2–H(l) 2.19", "O3–H(l) 2.46", "H2–H(l) 2.48"], "structure_Å": "C1 0.00 0.00 -0.13; H2 -0.99 -0.11 0.56; O3 1.01 0.11 0.77; Ru(s) -0.03 1.41 -1.65; Ru(s) 0.26 -1.36 -1.65; Ru(s) -2.12 -0.22 -0.92; Ru(s) 2.21 1.66 -0.22; Ru(s) 2.53 -1.12 -0.23; H(l) -1.94 1.55 1.61; H(l) 1.56 1.19 2.92; H(l) -2.89 -0.68 2.04"}, "run_times": ["a search for a fragment's layers with the learned potential PET-MAD (178 atoms): 8,970 s on 16 vCPUs (AMD EPYC).", "anneals by molecular dynamics, and relaxations with a learned potential, and not DFT (136 atoms): 132 s on one shared H100.", "relaxations with a learned potential, and not DFT, 2 runs (136 to 139 atoms): 3 s each on one shared H100.", "rev-vdW-DF2 relaxation of a slab in our DFT code, 10 runs (136 to 139 atoms): 218 to 1,058 s each on 16 vCPUs (AMD EPYC, Intel Xeon).", "rev-vdW-DF2 single point on a slab in our DFT code, with a search for lower electronic states, 3 runs (136 to 139 atoms): 41 to 1,465 s each on 16 vCPUs (AMD EPYC, Intel Xeon).", "a search for a fragment's poses with the learned potential PET-MAD (83 atoms): 184 s on 16 vCPUs (AMD EPYC).", "a search for a fragment's poses among spectators with the learned potential PET-MAD (139 atoms): 984 s on 16 vCPUs (Intel Xeon).", "r²SCAN+rVV10 single point on a slab in our DFT code, with a search for lower electronic states, 2 runs (136 to 139 atoms): 219 to 352 s each on 16 vCPUs (AMD EPYC).", "optB88-vdW single point on a slab in our DFT code, with a search for lower electronic states, 2 runs (136 to 139 atoms): 66 to 234 s each on 16 vCPUs (AMD EPYC, Intel Xeon).", "RPBE single point on a slab in our DFT code, with a search for lower electronic states, 2 runs (136 to 139 atoms): 90 to 96 s each on 16 vCPUs (AMD EPYC).", "rev-vdW-DF2 force constants of an adsorbate by finite differences in our DFT code (139 atoms): 394 s on 16 vCPUs (AMD EPYC)."]}